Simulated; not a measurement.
{"formula": "Y5NiPb3", "space_group": "P6_3/mcm", "property": "relaxed structure and formation energy", "method": {"name": "r²SCAN", "program": "our DFT code", "known_error": "On alloys and other crystals with few anions or none in our tests, it missed measured formation enthalpies by 0.05 eV per atom and volumes by 1.5% on average. Its competing phases and elements may have used any of our builds. Put on one zero, their energies agreed within 0.13 meV per atom in nine of ten, but about one magnetic run in fifty ended in another state."}, "notes": ["A learned potential took the relaxation's first steps, and DFT finished it. No distortion of lower symmetry was looked for, except any that an order of spins or orbitals brings, so the crystal may be unstable against one.", "The values with spin–orbit coupling rest on a further run, with no atom moved. All the others leave it out. In our tests on six compounds, our DFT code and VASP differed by 0.01 eV per atom on average in the coupling's effect on the formation energy.", "The hull is built from a list of measured and predicted phases of these elements, in the same method. Most of those were relaxed by a learned potential and then loosely by DFT, which in a few left the potential's cell as it was.", "In our tests the cohesive energies of 22 transition metals missed by 0.4 eV per atom on average, and a compound carries its elements' errors in proportion.", "Without spin–orbit coupling, which lowers free atoms of Tl, Pb, Bi and Po, the cohesive energy is too high.", "The states at the Fermi level are averaged over about 0.1 eV.", "A label such as Y1 counts that element's sites, in the structure's order.", "The formation energy is relative to hcp Y (ferromagnetic in r²SCAN, unlike the real metal; the moments lower that metal by about 40 meV per Y atom), ferromagnetic fcc Ni and fcc Pb.", "Our list of phases has no other structure of this formula, so none was compared."], "structure": {"cell": {"a": 9.118, "c": 6.756}, "sites": [["Y", "4d", "1/3", "2/3", 0], ["Y", "6g", 0.2377, 0, 0.25], ["Ni", "2b", 0, 0, 0], ["Pb", "6g", 0.6002, 0, 0.25]], "relaxed_in": "r²SCAN", "before_relaxation": {"source": "a calculated one from the Materials Cloud three-dimensional crystals database, as copied in the data set Massive Atomic Diversity", "space_group": "P6_3/mcm", "cell": {"a": 9.049, "c": 6.606}, "sites": [["Y", "4d", "1/3", "2/3", 0], ["Y", "6g", 0.24, 0, 0.25], ["Ni", "2b", 0, 0, 0], ["Pb", "6g", 0.6011, 0, 0.25]]}}, "values": {"formation_energy_eV_per_atom": -0.671, "energy_above_hull_meV_per_atom": 20, "cohesive_energy_eV_per_atom": 4.42, "band_gap_eV": 0.0, "states_at_fermi_level_per_eV_per_atom": 0.74, "unenhanced_sommerfeld_coefficient_mJ_per_K2_per_mol_of_atoms": 1.75, "density_g_per_cm3": 7.68, "volume_Å3_per_atom": 27.02, "magnetic_order": "none", "formation_energy_with_spin_orbit_eV_per_atom": -0.686, "band_gap_with_spin_orbit_eV": 0.0, "states_at_fermi_level_with_spin_orbit_per_eV_per_atom": 0.75, "dimensions_of_bonding": 3, "is_polar": false, "nearest_neighbours_Å": {"Y–Ni": 2.75, "Y–Pb": 3.18}, "neighbours": {"Y1": "6 Pb at 3.26 Å and 8 Y (2 at 3.38 and 6 at 3.94 Å)", "Y2": "2 Ni at 2.75 Å (76° apart), 5 Pb (2 at 3.18, 1 at 3.31 and 2 at 3.69 Å) and 10 Y (2 at 3.75, 4 at 3.94 and 4 at 4.01 Å)", "Ni": "6 Y at 2.75 Å [octahedron, angles 86 to 94°]", "Pb": "9 Y at 3.18 to 3.69 Å"}, "shortest_distances_of_other_pairs_Å": {"Ni–Ni": 3.38, "Pb–Pb": 3.84}, "lowest_mixture_of_other_formulas": [{"formula": "Y5Pb3", "space_group": "P6_3/mcm", "share_of_atoms": 0.472, "formation_energy_eV_per_atom": -0.743, "structure_is_from": "the Materials Project"}, {"formula": "Y4Pb3", "space_group": "I-43d", "share_of_atoms": 0.365, "formation_energy_eV_per_atom": -0.766, "structure_is_by_analogy": true}, {"formula": "Y15Ni32", "space_group": "F-43m", "share_of_atoms": 0.163, "formation_energy_eV_per_atom": -0.371, "structure_is_from": "the Materials Project"}], "energy_above_that_mixture_meV_per_atom": 20}, "notes_on_the_results": {"notes": ["The relaxed crystal is itself among the listed phases, one built by analogy with a form of Tb₅NiPb₃.", "No lower state came from starting with parallel or opposed spins."]}, "run_times": {"relaxation_and_ground_state": ["Our DFT code, r²SCAN single point, 2 runs (18 atoms): 18 s (96 k-points, light settings) and 58 s (36 k-points, spin-polarised) on 4 vCPUs (AMD EPYC).", "Our DFT code, r²SCAN single point, 9 runs: from 9 s (18 atoms, 288 k-points) to 37 s (36 atoms, 48 k-points, spin-polarised, light settings) on 16 vCPUs (AMD EPYC), summing to 2.8 min.", "Our DFT code, r²SCAN relaxation (18 atoms, 96 k-points, 5 steps): 14 s on 16 vCPUs (AMD EPYC).", "Our DFT code, r²SCAN single point with band energies (18 atoms, 150 k-points, bands at 68 k-points): 13 s on 16 vCPUs (AMD EPYC).", "Our DFT code, r²SCAN single point with density of states (18 atoms, 80 k-points, 640-point k-mesh for the density of states): 17 s on 16 vCPUs (AMD EPYC).", "Our DFT code, r²SCAN+SOC single point with density of states (18 atoms, 80 k-points, 640-point k-mesh for the density of states): 44 s on 16 vCPUs (AMD EPYC).", "Together these used 74 vCPU-minutes."]}}